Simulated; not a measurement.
{"formula": "Cs3NbPo4", "space_group": "I-43m", "property": "refractive index and optical absorption", "method": {"name": "r²SCAN with spin–orbit coupling, by independent particles, with the shift that would give HSE06's gap without the coupling, and without excitons, local fields or phonons", "program": "dft", "known_error": "In our tests it missed 15 measured gaps of compounds of Tl, Pb or Bi by 0.4 eV on average, mostly too low, and eight refractive indices were 4% too high."}, "notes": ["Each transition is smeared by 0.1 eV, which limits how well an onset is placed.", "The remaining notes are on the crystal's structure and ground state.", "Nearly all the compounds of Po from which the hull is built are copies of like elements' compounds, so a missing competing phase is likelier than usual.", "Without spin–orbit coupling, the gap in r²SCAN+rVV10 of a compound of Pb, Bi or Po can be far wider than the real one, as it is in PbTe and Bi₂Te₃.", "With spin–orbit coupling a gap in r²SCAN+rVV10 is usually too narrow, so it needn't be nearer the real one than the gap without."], "caution": "Some of these results are doubtful; see the notes after them.", "structure": {"cell": {"a": 9.22}, "sites": [["Cs", "6b", 0, 0.5, 0.5], ["Nb", "2a", 0, 0, 0], ["Po", "8c", 0.1699, 0.1699, 0.1699]], "relaxed_in": "r²SCAN+rVV10", "starting_structure": "a guess, made by putting other elements into another crystal's structure, with its cell estimated from like compounds, by learned potentials and a fit to DFT's volumes"}, "values": {"refractive_index_at_long_wavelengths": 2.52, "electronic_permittivity": 6.33, "refractive_index_at_589_nm": 2.73, "abbe_number": null, "onset_of_direct_absorption_at_1_per_μm_eV": 1.24, "onset_above_band_gap_eV": 0.0, "onset_of_direct_absorption_at_10_per_μm_eV": 1.85, "direct_absorption_at_589_nm_per_μm": 20, "efficiency_of_an_ideal_solar_cell_0.5_μm_thick_by_direct_absorption_percent": 32.5}, "ground_state": {"method": "r²SCAN+rVV10", "program": "dft", "energy_above_hull_meV_per_atom": 34, "magnetic_order": "none"}, "notes_on_the_results": {"notes": ["Every transition is moved up by 0.36 eV, which without the coupling would make the least direct gap 1.68 eV, as in HSE06. The coupling narrows r²SCAN's least direct gap by 0.44 eV, to 0.88 eV, which the shift makes 1.24 eV. It narrows r²SCAN's band gap by 0.44 eV, and the same change turns the 1.68 eV in HSE06 into 1.24 eV.", "Up to 8 eV, the mean ε₂, smoothed by 0.1 eV, has 5 peaks, of which the lowest in energy and the most prominent are 4.7 at 2.1 eV, 6.3 at 2.9 eV, 7.2 at 3.6 eV and 6.6 at 6.0 eV.", "Light of 589 nm lies above the direct gap, so the index there is the real part of a complex one, which we haven't tested and which can change fast with the wavelength. The index doesn't rise from 656 nm to 486, where it is 2.93 and 2.66, so it has no Abbe number.", "Sunlight (AM1.5G) offers 38.0 mA/cm² above the band gap of 1.24 eV, of which a film 500 nm thick on a mirror, with no reflection at its front, absorbs 37.3. With only the radiative loss of a perfect absorber with that gap, a film's efficiency would be 32.5%.", "Without the coupling, by the same functional and shift, absorption would reach 1 per μm at 1.68 eV, which is at its band gap of 1.68 eV; at 589 nm the absorption would be 9.9 per μm and the index 3.00; a film's efficiency would be 28.9%."]}, "run_times": {"this_property": ["r²SCAN single point, 2 runs (8 atoms): 4 s (3×3×3 k-mesh) and 7 s (5×5×5 k-mesh) on 4 vCPUs (AMD EPYC).", "r²SCAN single point with band energies, 2 runs (8 atoms, 3×3×3 k-mesh): 5 s (bands at 2 k-points) and 11 s (bands at 20 k-points) on 4 vCPUs (AMD EPYC).", "HSE06 single point (8 atoms, 32 k-points): 23 s on 16 vCPUs (Intel Xeon).", "r²SCAN+SOC single point with band energies (8 atoms, 3×3×3 k-mesh, with a search for the band edges over many further k-points): 2.8 min on 16 vCPUs (Intel Xeon).", "r²SCAN+SOC single point with independent-particle optics (8 atoms, 5×5×5 k-mesh, 20×20×20 k-mesh for the optics, 138 empty bands): 16 min on 32 vCPUs (AMD EPYC).", "r²SCAN single point with independent-particle optics (8 atoms, 5×5×5 k-mesh, 20×20×20 k-mesh for the optics, 69 empty bands): 5.5 min on 16 vCPUs (Intel Xeon).", "r²SCAN single point with independent-particle optics (8 atoms, 4×4×4 k-mesh, 69 empty bands, k·p interpolation between the k-points): 2.1 min on 4 vCPUs (AMD EPYC).", "Together these used 11 vCPU-hours."]}}